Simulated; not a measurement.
{"formula": "KLiMn2Si4O12", "space_group": "C2/m", "property": "phonon spectrum", "method": {"name": "harmonic phonons by finite displacements in r²SCAN+U", "program": "The DFT code for the forces and phonopy 4.13 for the interpolation, with our own scripts for the force constants and sums", "known_error": "In our tests of r²SCAN on magnetic insulators, mostly with a U, the highest optical frequency at Γ, without any longitudinal shift, was typically 1% from the measured one and at worst 35% (17 crystals), and the entropy, which lacks the spins' part, up to 22% too low (4)."}, "notes": ["The force constants are from frozen waves at 6 distinct wavevectors, on a superlattice that is at least 10 Å across.", "The LO–TO splitting is from Born charges and ε∞ found by perturbation theory with PBEsol+U, on the crystal as relaxed in PBEsol+U, with a U of 3.9 eV on Mn, so the longitudinal modes and the highest frequency are less sure than the rest.", "The sums over the modes are given whether or not the crystal survives to each temperature, and leave out anharmonicity, thermal expansion and the spins' part.", "An instability between the calculated wavevectors could be missed, as could a weak one to a uniform strain.", "The Debye temperature is that of a Debye spectrum with the same mean frequency, and can lie far from the usual one, which rests on the sound waves.", "The dispersion's lines are in the reciprocal axes of the conventional cell, and run from Γ up to the wave that doubles the primitive cell. A point with * is interpolated, which is least sure for the lowest branches, and can make a real mode imaginary. At ζ = 0 the longitudinal modes have their shift for that direction.", "Wavevectors q are in the reciprocal axes of the conventional cell. After ≡ comes the shortest equivalent one.", "The remaining notes are on the crystal's structure and ground state.", "In our tests on oxides, the gap in r²SCAN with a U missed measured ones by 0.5 eV on average, and was about as often too wide as too narrow.", "r²SCAN+U can choose the wrong magnetic order, or give one to a crystal that really has none."], "caution": "Some of these results are doubtful; see the notes after them.", "structure": {"cell": {"a": 5.296, "b": 8.93, "c": 10.081, "beta": 97.83}, "sites": [["K", "2a", 0, 0, 0], ["Li", "2d", 0, 0.5, 0.5], ["Mn", "4h", 0, 0.1528, 0.5], ["Si", "8j", 0.0621, 0.3296, 0.2268], ["O", "4i", 0.1098, 0, 0.3969], ["O", "4i", 0.4528, 0, 0.8318], ["O", "8j", 0.106, 0.3212, 0.386], ["O", "8j", 0.2043, 0.2495, 0.8395]], "relaxed_in": "r²SCAN+U (U = 1.7 eV on Mn)", "starting_structure": "a measured one from the Crystallography Open Database"}, "values": {"has_imaginary_modes": null, "highest_frequency_cm-1": 1123, "optical_frequencies_at_gamma_cm-1": [76, 84, 92, 93, 95, 96, 99, 133, 145, 185, 201, 203, 219, 233, 242, 275, 275, 288, 292, 299, 330, 338, 341, 352, 374, 376, 397, 402, 426, 438, 443, 444, 456, 482, 490, 492, 503, 512, 587, 616, 630, 697, 698, 754, 759, 768, 775, 955, 961, 962, 962, 978, 979, 1024, 1087, 1089, 1123], "frequencies_at_zone_boundary_cm-1": {"q = (0, 0, 1/2)": [12, 22, 55, 69, 75, 87, 89, 105, 109, 112, 131, 143, 185, 200, 205, 217, 232, 247, 269, 283, 289, 294, 300, 330, 338, 341, 347, 372, 376, 406, 407, 423, 440, 442, 445, 456, 486, 487, 490, 504, 512, 613, 616, 630, 697, 706, 754, 759, 768, 775, 957, 960, 960, 962, 978, 978, 1088, 1088, 1116, 1122], "q = (1/2, 1/2, 0)": [71, 85, 85, 87, 99, 119, 138, 141, 162, 178, 210, 222, 228, 229, 244, 255, 272, 275, 285, 288, 297, 303, 313, 324, 326, 330, 333, 340, 376, 381, 393, 397, 409, 443, 459, 464, 494, 497, 516, 518, 567, 613, 617, 643, 655, 676, 684, 719, 763, 777, 971, 973, 979, 990, 1021, 1022, 1053, 1079, 1101, 1120], "q = (1/2, 1/2, 1/2)": [73, 83, 85, 86, 97, 118, 138, 152, 159, 176, 210, 219, 224, 234, 242, 259, 270, 278, 285, 290, 296, 303, 314, 321, 324, 327, 336, 337, 375, 383, 391, 397, 410, 444, 460, 463, 494, 497, 517, 518, 566, 613, 617, 635, 666, 670, 693, 710, 762, 777, 972, 972, 987, 990, 1017, 1021, 1053, 1078, 1110, 1112], "q = (1, 0, 0) ≡ (0, 1, 0)": [76, 81, 83, 93, 106, 113, 133, 167, 171, 176, 206, 210, 225, 230, 248, 258, 272, 280, 282, 288, 298, 307, 312, 328, 331, 335, 349, 354, 361, 378, 388, 390, 391, 411, 442, 467, 486, 491, 504, 552, 580, 593, 634, 655, 656, 686, 690, 704, 766, 782, 959, 960, 988, 989, 1002, 1045, 1064, 1078, 1094, 1116], "q = (1, 0, 1/2) ≡ (0, 1, 1/2)": [76, 76, 83, 96, 99, 132, 134, 168, 170, 176, 194, 204, 222, 231, 253, 262, 268, 282, 287, 288, 299, 306, 314, 326, 327, 338, 350, 355, 360, 377, 389, 390, 391, 408, 444, 466, 488, 488, 505, 554, 579, 595, 633, 640, 675, 683, 684, 706, 766, 782, 959, 960, 993, 997, 997, 1038, 1066, 1077, 1098, 1113]}, "dispersion_cm-1": {"(ζ, 0, 0)": {"ζ = 0": [0, 0, 0, 83, 84, 92, 94, 95, 96, 100, 134, 145, 185, 201, 203, 219, 233, 247, 275, 279, 292, 299, 315, 330, 341, 352, 352, 374, 376, 397, 402, 426, 438, 444, 456, 473, 490, 492, 503, 512, 528, 591, 616, 630, 698, 699, 754, 759, 768, 775, 955, 961, 962, 978, 979, 1021, 1071, 1087, 1089, 1123], "ζ = 1/2*": [75, 87, 93, 111, 125, 145, 174, 183, 190, 192, 199, 201, 201, 214, 224, 243, 264, 264, 270, 278, 293, 294, 294, 301, 323, 352, 365, 367, 372, 377, 392, 403, 407, 442, 471, 482, 492, 505, 510, 519, 545, 596, 618, 646, 661, 673, 677, 696, 775, 799, 968, 976, 983, 996, 1013, 1038, 1050, 1084, 1095, 1105], "ζ = 1": [76, 81, 83, 93, 106, 113, 133, 167, 171, 176, 206, 210, 225, 230, 248, 258, 272, 280, 282, 288, 298, 307, 312, 328, 331, 335, 349, 354, 361, 378, 388, 390, 391, 411, 442, 467, 486, 491, 504, 552, 580, 593, 634, 655, 656, 686, 690, 704, 766, 782, 959, 960, 988, 989, 1002, 1045, 1064, 1078, 1094, 1116]}, "(0, ζ, 0)": {"ζ = 0": [0, 0, 0, 76, 84, 92, 93, 96, 99, 102, 133, 146, 185, 201, 203, 219, 233, 242, 275, 275, 288, 292, 299, 330, 338, 341, 352, 374, 384, 397, 402, 430, 438, 443, 444, 482, 486, 490, 492, 512, 553, 587, 616, 658, 697, 698, 754, 759, 768, 775, 955, 961, 962, 965, 978, 1024, 1044, 1087, 1118, 1123], "ζ = 1/2*": [65, 67, 76, 91, 93, 105, 131, 134, 159, 184, 191, 193, 204, 211, 212, 230, 236, 241, 272, 274, 286, 291, 297, 308, 323, 336, 343, 369, 388, 390, 397, 419, 422, 433, 455, 471, 476, 491, 494, 533, 566, 599, 623, 654, 667, 695, 725, 741, 762, 778, 960, 961, 974, 986, 996, 1034, 1055, 1088, 1094, 1118], "ζ = 1": [76, 81, 83, 93, 106, 113, 133, 167, 171, 176, 206, 210, 225, 230, 248, 258, 272, 280, 282, 288, 298, 307, 312, 328, 331, 335, 349, 354, 361, 378, 388, 390, 391, 411, 442, 467, 486, 491, 504, 552, 580, 593, 634, 655, 656, 686, 690, 704, 766, 782, 959, 960, 988, 989, 1002, 1045, 1064, 1078, 1094, 1116]}, "(0, 0, ζ)": {"ζ = 0": [0, 0, 0, 76, 84, 92, 93, 95, 96, 123, 133, 145, 185, 201, 205, 219, 233, 243, 275, 281, 289, 292, 299, 330, 338, 341, 352, 374, 376, 402, 405, 426, 438, 443, 444, 456, 484, 490, 492, 503, 512, 610, 616, 630, 698, 704, 755, 759, 768, 775, 955, 961, 962, 962, 978, 979, 1087, 1089, 1108, 1123], "ζ = 1/4*": [8, 15, 36, 72, 81, 85, 90, 101, 105, 118, 132, 144, 185, 201, 205, 218, 233, 245, 272, 283, 289, 293, 299, 330, 338, 341, 349, 373, 376, 404, 406, 425, 439, 442, 445, 456, 484, 489, 492, 504, 512, 612, 616, 630, 698, 705, 755, 759, 768, 775, 956, 961, 961, 962, 978, 979, 1088, 1089, 1112, 1123], "ζ = 1/2": [12, 22, 55, 69, 75, 87, 89, 105, 109, 112, 131, 143, 185, 200, 205, 217, 232, 247, 269, 283, 289, 294, 300, 330, 338, 341, 347, 372, 376, 406, 407, 423, 440, 442, 445, 456, 486, 487, 490, 504, 512, 613, 616, 630, 697, 706, 754, 759, 768, 775, 957, 960, 960, 962, 978, 978, 1088, 1088, 1116, 1122]}}, "density_of_states": {"bin_width_cm-1": 100, "percent_of_modes": [7, 12, 18, 15, 11, 6, 9, 5, 0, 8, 7, 2]}, "mean_frequency_cm-1": 475, "mean_frequency_by_element_cm-1": {"K": 90, "Li": 345, "Mn": 279, "Si": 595, "O": 511}, "debye_temperature_of_the_mean_frequency_K": 911, "widest_gap_cm-1": 144, "branch_groups": [{"branches": 41, "range_cm-1": [0, 580], "kinetic_energy_percent": {"O": 58, "Si": 14, "Mn": 13}}, {"branches": 9, "range_cm-1": [587, 811], "kinetic_energy_percent": {"O": 56, "Si": 37}}, {"branches": 10, "range_cm-1": [955, 1123], "kinetic_energy_percent": {"O": 71, "Si": 29}}], "zero_point_energy_meV_per_atom": 88.4, "vibrational_free_energy_meV_per_atom": {"50 K": 88, "100 K": 87, "200 K": 80, "298 K": 67, "600 K": -5, "1000 K": -153}, "vibrational_entropy_J_per_K_mol_atoms": {"50 K": 0.9, "100 K": 3.6, "200 K": 10.0, "298 K": 15.8, "600 K": 29.4, "1000 K": 41.1}, "isochoric_heat_capacity_J_per_K_mol_atoms": {"50 K": 2.1, "100 K": 6.1, "200 K": 12.6, "298 K": 16.5, "600 K": 21.8, "1000 K": 23.7}, "isochoric_specific_heat_at_298_K_J_per_g_K": 0.718, "mean_on_site_force_constant_N_per_m": {"K": 21, "Li": 52, "Mn": 340, "Si": 751, "O": 333}, "rms_displacement_along_one_axis_at_298_K_Å": null, "rms_displacement_along_one_axis_at_0_K_Å": null, "rms_displacement_by_axis_at_298_K_Å": null}, "ground_state": {"method": "r²SCAN+U", "program": "dft", "energy_above_hull_meV_per_atom": 0, "magnetic_order": "antiferromagnetic"}, "notes_on_the_results": {"notes": ["The mode of 12 cm⁻¹ at q = (0, 0, 1/2) is within the calculation's noise of zero, and so might be imaginary.", "The optical frequencies at Γ are without the shift of the longitudinal modes, which takes none above the highest.", "The zone's boundary is listed only where a wave doubles the cell. The softest mode there has 46% of its kinetic energy on O, 26% on Si and 26% on Mn, and moves the atoms mostly along a. O moves furthest.", "A mode at Γ or on the zone's boundary is too soft, beside the calculation's noise, to be sure of its frequency or that it's real, so the displacements are unsettled and may be far off, and the sums at 50 to 200 K are less sure than the rest.", "The forces are those of its calculated antiferromagnetic order at 0 K."]}, "run_times": {"this_property": ["r²SCAN+U single point, 155 runs (spin-polarised): from 14 s (20 atoms, 64 k-points) to 45 s (40 atoms, 32 k-points) on 16 vCPUs (AMD EPYC), summing to 76 min.", "PBEsol+U single point, 4 runs (20 atoms, spin-polarised): from 13 s (32 k-points, light settings) to 24 s (45 k-points) on 4 vCPUs (AMD EPYC), summing to 72 s.", "PBEsol+U single point (20 atoms, 168 k-points, spin-polarised): 18 s on 16 vCPUs (AMD EPYC).", "PBEsol+U search for the lowest filling of the orbitals, 2 runs (20 atoms, 12 k-points, spin-polarised, light settings): 10 to 13 s each on 4 vCPUs (AMD EPYC).", "PBEsol+U relaxation (20 atoms, 45 k-points, spin-polarised, 11 steps): 29 s on 16 vCPUs (AMD EPYC).", "PBEsol+U single point with band energies, 3 runs (20 atoms, 168 k-points, spin-polarised): from 25 s (bands at 53 k-points) to 48 s (bands at 94 k-points) on 16 vCPUs (AMD EPYC), summing to 1.7 min.", "PBEsol+U DFPT permittivity and Born charges with their ground state (20 atoms, 60 k-points, further k-points of its own for the field's response, spin-polarised): 46 s on 16 vCPUs (AMD EPYC).", "phonopy, phonon spectrum and thermal properties from given force constants (20 atoms): 7 s on 4 vCPUs (AMD EPYC).", "phonopy, phonon density of states from given force constants (20 atoms): 4 s on 4 vCPUs (AMD EPYC).", "phonopy, phonon dispersion from given force constants (20 atoms): 2 s on 4 vCPUs (AMD EPYC).", "Together these used 21 vCPU-hours."]}}